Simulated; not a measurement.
{"formula": "Gd2Ni2Cu", "space_group": "Immm", "property": "electric field gradients and quadrupole couplings", "method": {"name": "r²SCAN", "program": "our DFT code", "known_error": "In our tests on 74 crystals, none a known magnet or with a U, 83 quadrupole couplings lay typically 10% from the measured ones, but small ones can be far off, and in four salts with nearly degenerate d orbitals Fe's Mössbauer splittings were mostly 1.6 to 3 times too large."}, "notes": ["The gradients are for atoms at rest. Vzz is the tensor's principal value of largest size. A coupling is the size of eQVzz/h, for the isotope's tabulated quadrupole moment Q (Stone, IAEA, INDC(NDS)-0833, 2021).", "Spin–orbit coupling is left out, which can move the gradients at and beside Gd. In our tests it moved some heavy elements' by next to nothing, and Bi's in Bi₂Se₃ by over half.", "The gradient at Ni is less sure than the known error says. In our repeats of gradients over 0.3 × 10²¹ V/m² that passed our other checks, our DFT code's and VASP's sizes differed by over a quarter at 17 of 48 sites of Ni and 12 of 44 of Ir, against 4% of all others.", "The gradient at Gd is less sure than the known error says: in our tests on three metals, Gd's was 0.4 to 1.6 times the measured one.", "The gradients are those of the magnetic state, whose order, uneven filling of the orbitals or slight distortion can give a site a gradient or an asymmetry that the structure's symmetry forbids. Where it makes a site's atoms differ, the largest is given. An NQR line leaves out the hyperfine field of that order, which would split it.", "The remaining notes are on the crystal's structure and ground state.", "r²SCAN can choose the wrong magnetic order in a metal."], "caution": "Some of these results are doubtful; see the notes after them.", "structure": {"cell": {"a": 4.204, "b": 5.216, "c": 8.199}, "sites": [["Gd", "4i", 0, 0, 0.3016], ["Ni", "4g", 0, 0.2574, 0], ["Cu", "2b", 0, 0.5, 0.5]], "relaxed_in": "r²SCAN", "starting_structure": "a guess, made by putting other elements into another crystal's structure, and relaxing or resizing it with learned potentials"}, "values": {"sites": {"Gd": {"Vzz_1e21_V_per_m2": 9.23, "asymmetry": 0.21, "isotope": "155Gd", "quadrupole_coupling_size_MHz": 283, "highest_NQR_line_MHz": 143}, "Ni": {"Vzz_1e21_V_per_m2": 6.16, "asymmetry": 0.27, "isotope": "61Ni", "quadrupole_coupling_size_MHz": 24.1, "highest_NQR_line_MHz": 12.2}, "Cu": {"Vzz_1e21_V_per_m2": -5.77, "asymmetry": 1.0, "isotope": "63Cu", "quadrupole_coupling_size_MHz": 30.7, "highest_NQR_line_MHz": 17.7}}}, "ground_state": {"method": "r²SCAN", "program": "our DFT code", "energy_above_hull_meV_per_atom": 0, "magnetic_order": "ferromagnetic", "kind_of_order_is_decided_in_this_method": false}, "notes_on_the_results": {"notes": ["By Löwdin's projections, Cu's d orbitals hold 9.71 electrons, and dxy + dx²−y² − (dxz + dyz)/2 − dz² is +0.01, with z along the axis of Vzz. These counts move charge from anions to cations, so they compare only between sites with like neighbours, and to about 0.03 electron. A positive imbalance makes Vzz more positive, but uneven p orbitals, which aren't counted, often outweigh it.", "At Gd and Ni, a coarser mesh of k-points may change the gradient by up to a quarter, or by 0.04 × 10²¹ V/m² where it is small.", "Where the asymmetry is near 1, Vzz's sign and axis say little.", "The remaining notes are on the crystal's structure and ground state.", "The magnetic order is undecided, since the lowest states are too close to rank with confidence."]}, "run_times": {"this_property": ["Our DFT code, r²SCAN single point with electric field gradients, 2 runs (5 atoms, spin-polarised): 28 s (2,025 k-points) and 1.7 min (4,608 k-points) on 16 vCPUs.", "Our DFT code, r²SCAN single point (5 atoms, 960 k-points, spin-polarised): 2.8 min on 4 vCPUs (Intel Xeon).", "Together these used 46 vCPU-minutes."]}}